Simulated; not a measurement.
{"formula": "Sc2ZrNi4Ge2Si2", "space_group": "Immm", "property": "electric field gradients and quadrupole couplings", "method": {"name": "r²SCAN", "program": "our DFT code", "known_error": "In our tests on 74 crystals, 83 quadrupole couplings of various elements lay typically 10% from the measured ones, and within 25% four times in five, though small ones can be far off."}, "notes": ["The gradients are for atoms at rest. Vzz is the tensor's principal value of largest size. A coupling is the size of eQVzz/h, for the isotope's tabulated quadrupole moment Q (Stone, IAEA, INDC(NDS)-0833, 2021).", "The gradient at Ni is less sure than the known error says. In our repeats of gradients over 0.3 × 10²¹ V/m² that passed our other checks, our DFT code's and VASP's sizes differed by over a quarter at 17 of 48 sites of Ni and 12 of 44 of Ir, against 4% of all others."], "caution": "Some of these results are doubtful; see the notes after them.", "values": {"sites": {"Sc": {"Vzz_1e21_V_per_m2": 0.99, "asymmetry": 0.7, "Vzz_axis": "along b", "isotope": "45Sc", "quadrupole_coupling_size_MHz": 5.28, "highest_NQR_line_MHz": 1.07}, "Zr": {"Vzz_1e21_V_per_m2": 1.17, "asymmetry": 0.58, "isotope": "91Zr", "quadrupole_coupling_size_MHz": 4.98, "highest_NQR_line_MHz": 1.41}, "Ni": {"Vzz_1e21_V_per_m2": -2.59, "asymmetry": 0.4, "isotope": "61Ni", "quadrupole_coupling_size_MHz": 10.1, "highest_NQR_line_MHz": 5.2}, "Ge": {"Vzz_1e21_V_per_m2": -4.83, "asymmetry": 0.09, "isotope": "73Ge", "quadrupole_coupling_size_MHz": 22.9, "highest_NQR_line_MHz": 3.82}, "Si": {"Vzz_1e21_V_per_m2": 2.72, "asymmetry": 0.41}}}, "structure": {"cell": {"a": 3.88, "b": 6.478, "c": 12.713}, "sites": [["Sc", "4i", 0, 0, 0.3742], ["Zr", "2b", 0, 0.5, 0.5], ["Ni", "8l", 0, 0.1965, 0.1725], ["Ge", "4j", 0.5, 0, 0.219], ["Si", "4g", 0, 0.3078, 0]], "relaxed_in": "r²SCAN", "starting_structure": "a calculated one from the Open Quantum Materials Database"}, "ground_state": {"method": "r²SCAN", "program": "our DFT code", "energy_above_hull_meV_per_atom": 70, "magnetic_order": "none"}, "notes_on_the_results": {"notes": ["At Zr, Ni, Ge and Si, a coarser mesh of k-points may change the gradient by up to a quarter, or by 0.04 × 10²¹ V/m² where it is small."]}, "run_times": {"this_property": ["Our DFT code, r²SCAN single point with electric field gradients, 2 runs (11 atoms): 9 s (648 k-points) and 14 s (1,280 k-points) on 16 vCPUs."]}}